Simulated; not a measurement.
{"formula": "NdRh2Ge2", "space_group": "I4/mmm", "property": "surface energy and work function", "of": {"face": "(1 0 3)", "termination": "Rh, with Ge at 0.33 Å beneath it as cut"}, "method": {"name": "r²SCAN on a slab", "program": "our DFT code", "known_error": "In our r²SCAN tests, work functions were 0.2 eV too low on average and up to 0.7 (37 faces of 16 crystals), and five elements' mean surface energies within 21% of measurement; compounds' are untested."}, "notes": ["The surface stress is rough: in our test on one face of a metal, it went from 0.8 to 1.9 N/m with the mesh and the thickness.", "The slab is bare and stoichiometric. A learned potential (PET-OMat) chose its cut and starting positions, from which r²SCAN relaxed it. A reconstruction may have been missed, and no other thickness was tried.", "The remaining notes are on the crystal's structure and ground state.", "Nd is calculated as trivalent, with its 4f electrons held in the core, so their moment and levels are left out. Its PAW file is pslibrary's, regenerated with an added f projector that was set by agreement with VASP."], "caution": "The crystal's structure or ground state is in some doubt; see the notes after the results.", "structure": {"cell": {"a": 4.153, "c": 10.475}, "sites": [["Nd", "2a", 0, 0, 0], ["Rh", "4d", 0, 0.5, 0.25], ["Ge", "4e", 0, 0, 0.375]], "relaxed_in": "r²SCAN", "starting_structure": "a measured one from the Crystallography Open Database", "slab": {"atoms": 30, "thickness_A": 16.0, "surface_cell": {"a": 4.15, "b": 8.4, "gamma": 104.3}}}, "values": {"surface_energy_J_per_m2": 1.3, "work_function_eV": 4.15, "tensile_surface_stress_averaged_over_directions_N_per_m": -0.3, "outer_atoms_move_out_from_slab_middle_A": {"Rh": -0.37}}, "ground_state": {"method": "r²SCAN", "program": "our DFT code", "energy_above_hull_meV_per_atom": 0, "magnetic_order_without_4f_moments": "none"}, "notes_on_the_results": {"notes": ["The cut breaks 17.8 Nd–Rh (3.34 Å), 11.8 Nd–Ge (3.22 Å), 5.9 Rh–Ge (2.45 Å), 5.9 Rh–Rh (2.94 Å) and 3.0 Ge–Ge (2.62 Å) bonds per nm², for the two new faces together.", "The remaining notes are on the crystal's structure and ground state.", "Learned potentials relaxed some other structures of this formula and put them higher, and DFT didn't calculate them, so one may still be lower."]}, "run_times": {"this_property": ["The learned potential PET-OMat, first guess at the structure, which DFT may not use (5 atoms): 6 s on 4 vCPUs (AMD EPYC).", "The learned potential PET-OMat, screening and relaxations of candidate slabs, 3 runs (at most 112 atoms): from 23 s (1 face) to 95 s (13 faces) on 16 vCPUs, summing to 2.5 min.", "Our DFT code, r²SCAN relaxation in a fixed cell, 5 runs (cell with vacuum): from 16 s (15 atoms, 81 k-points, 5 steps) to 85 s (40 atoms, 36 k-points, 6 steps) on 16 vCPUs (AMD EPYC), summing to 4.9 min.", "Our DFT code, r²SCAN single point, 4 runs: from 59 s (5 atoms, 2,548 k-points) to 1.7 min (15 atoms, 196 k-points, cell with vacuum) on 4 vCPUs (Intel Xeon), summing to 5.6 min.", "Our DFT code, r²SCAN single point, 6 runs: from 22 s (10 atoms, 1,300 k-points) to 93 s (40 atoms, 70 k-points, cell with vacuum) on 16 vCPUs, summing to 5.9 min.", "Together these used 3.9 vCPU-hours.", "These runs were for 5 cuts of its faces together."]}}